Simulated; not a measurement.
{"material": "amorphous B₅₆Ca₃₈Al₆ oxide", "nominal_atomic_percent": {"Al": 2.6, "B": 24.24, "Ca": 16.45, "O": 56.71}, "how_its_cells_were_made": "The learned potential PET-MAD-S 1.6 cooled 6 melts of about 98 atoms (starting temperature 2600 to 3300 K) at 71 to 90 K/ps, with its pressure corrected to DFT's, to 45% of their starting temperature, and then to 300 K in a few ps. VASP, in r²SCAN+rVV10 without spin, then relaxed each glass's atoms and volume at 0 K. Springs kept the hot anions from pairing. So fast a quench leaves more disorder than a real glass has, and the composition may really crystallise or unmix.", "cell": "Number 2 of 6. One cell's values scatter about the glass's.", "atoms_in_the_cell": {"Al": 2, "B": 24, "Ca": 16, "O": 55}, "structure": {"method": "A learned potential's quench, last relaxed in r²SCAN+rVV10 by our DFT code.", "cubic_cell_side_angstrom": 10.495, "positions_angstrom": {"Al": [[6.7, 8.68, 2.3], [9.26, 4.28, 4.93]], "B": [[5.72, 5.0, 9.75], [3.21, 7.58, 0.35], [2.97, 1.11, 9.2], [10.3, 6.07, 6.96], [7.18, 2.91, 10.34], [9.07, 10.41, 7.8], [0.57, 0.46, 9.12], [3.1, 10.2, 7.0], [6.22, 4.27, 5.59], [9.26, 2.01, 6.54], [4.41, 4.32, 3.91], [9.48, 6.55, 0.5], [6.86, 10.34, 4.61], [1.78, 1.35, 5.59], [9.15, 5.51, 2.75], [10.18, 7.34, 4.08], [3.14, 5.23, 10.11], [7.33, 5.5, 1.03], [2.22, 2.8, 7.48], [5.34, 9.13, 0.02], [1.78, 1.02, 3.11], [7.13, 9.22, 6.71], [9.12, 1.97, 8.99], [4.46, 7.26, 2.57]], "Ca": [[3.1, 10.24, 1.15], [10.4, 9.03, 1.68], [0.2, 2.61, 1.1], [1.27, 8.05, 8.85], [4.73, 2.72, 8.16], [7.78, 4.58, 7.79], [7.93, 7.63, 9.0], [6.75, 6.9, 4.73], [2.07, 8.66, 4.76], [4.01, 3.08, 1.21], [9.51, 0.47, 4.1], [7.78, 0.31, 0.55], [7.2, 2.94, 3.04], [4.76, 7.71, 8.18], [1.94, 6.06, 2.26], [2.06, 5.26, 5.6]], "O": [[6.48, 3.62, 9.39], [8.29, 9.26, 7.47], [6.1, 5.96, 8.81], [2.61, 0.25, 5.76], [3.02, 6.58, 9.67], [6.76, 10.35, 6.0], [0.92, 6.75, 4.15], [9.13, 6.35, 7.58], [7.22, 0.91, 3.89], [9.12, 2.73, 7.72], [0.0, 1.66, 9.43], [8.38, 0.75, 8.8], [3.95, 6.84, 1.34], [3.16, 4.73, 3.66], [5.52, 9.63, 1.31], [4.05, 8.65, 10.19], [1.84, 0.15, 9.57], [0.99, 6.73, 7.09], [1.31, 1.62, 4.33], [6.8, 9.1, 4.01], [2.29, 4.63, 0.46], [6.11, 3.44, 6.59], [9.05, 6.49, 3.89], [8.27, 5.95, 0.1], [2.43, 2.42, 8.78], [6.45, 8.05, 6.71], [2.17, 1.81, 2.08], [9.65, 4.23, 3.21], [5.16, 4.98, 4.98], [5.06, 3.35, 3.24], [3.92, 1.29, 10.19], [8.57, 2.76, 10.11], [3.63, 0.55, 7.92], [6.63, 2.35, 0.92], [4.31, 4.53, 9.74], [1.35, 2.07, 6.65], [1.99, 8.14, 0.8], [5.84, 7.19, 2.66], [3.65, 7.66, 3.56], [10.38, 9.97, 8.45], [9.41, 0.65, 6.58], [6.27, 9.1, 9.57], [1.77, 10.17, 3.03], [8.16, 8.75, 1.42], [10.02, 6.12, 1.7], [10.07, 8.69, 4.09], [9.7, 0.79, 1.85], [7.77, 5.25, 2.29], [2.98, 3.77, 6.96], [10.32, 4.94, 6.1], [6.09, 5.19, 0.65], [10.01, 7.48, 10.22], [2.99, 8.86, 7.1], [7.51, 4.69, 5.17], [9.2, 2.57, 5.31]]}}, "density": {"method": "The volume that VASP's r²SCAN+rVV10 gave after the learned potential's quench.", "known_error": "It was 4% from the measured density (root mean square) in 45 oxide glasses and dense films.", "g_per_cm3": 2.64}, "thermal_conductivity": {"method": "Calculated by the harmonic theory of Allen and Feldman, in r²SCAN+rVV10 without spin, by our plane-wave PAW DFT code. That relaxed the cell's atoms again at its volume, to 0.003 eV/Å, and found its force constants by perturbation theory, at 500 eV and Γ. They were interpolated to 4×4×4 wavevectors, with the long-ranged forces of the Born charges. A mode's diffusivity sums its couplings to the others by the heat flux, and we gave that sum's delta function a Gaussian's standard deviation of 1.5 meV, which is four spacings of the lower half of the modes. The modes have Bose–Einstein statistics, and the structure is frozen at every temperature. Anharmonicity, the long free paths of sound waves, any electrons' heat and a film's interfaces are left out.", "known_error": "It usually reads low, and it failed its check on films. For about 55 bulk oxide glasses at room temperature, it gave a median 0.8 of the measured value, and 0.65 to 1.1 for eight in ten. About a quarter of those were measured as diffusivities, which we multiplied by our own heat capacities. For 19 oxide and nitride films the median was 0.8 too, but that range was 0.5 to 1.6, and it predicted the changes between one laboratory's films no better than assuming none. In–Zn and In–Ga–Zn oxides read 0.45 to 0.75, and no oxide of Hf or Zr could be checked. Other temperatures are nearly unchecked, and the cold values can be much lower still, as Si₃N₄'s was at 100 K.", "at_300_k_w_per_m_k": 0.732, "along_x_y_and_z_at_300_k_w_per_m_k": [0.712, 0.698, 0.786], "by_temperature_w_per_m_k": {"100 K": 0.431, "150 K": 0.564, "200 K": 0.643, "250 K": 0.695, "300 K": 0.732, "400 K": 0.784, "500 K": 0.818, "600 K": 0.842}}, "dielectric_response": {"method": "Perturbation theory in r²SCAN+rVV10 by our DFT code, on a shifted 2×2×2 mesh, with the ions' part from the harmonic modes at Γ. One soft mode can dominate that part in a cell.", "known_error": "These weren't themselves checked against measurements. In 356 oxide cells both constants were a median 2% above those of a method in VASP, whose static constant erred by about 25% against measured oxides. That one was 1.6 to 1.8 times too high for five of nine films with much La or Zr, and only 0.4 to 0.6 of the four highest measured constants, those of Nb₂O₅, SrTa₂O₆, LaLuO₃ and a bismuth borate.", "electronic_dielectric_constant": 2.67, "static_dielectric_constant": 9.04, "mean_born_charges_e": {"Al": 2.64, "B": 2.16, "Ca": 2.36, "O": -1.72}}, "run_times": ["r²SCAN+rVV10 relaxation, perturbation theory with a field and Allen–Feldman sums in our DFT code (97 atoms): 376 s on 16 vCPUs (AMD EPYC)."]}